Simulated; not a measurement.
{"formula": "YScO3", "space_group": "P6_3/mmc", "property": "band gap", "method": {"name": "HSE06, without phonons or spin–orbit coupling, but for the values that name the coupling", "program": "dft"}, "caution": "The crystal's structure or ground state is in some doubt; see the notes after the results.", "structure": {"cell": {"a": 3.566, "c": 12.27}, "sites": [["Y", "2a", 0, 0, 0], ["Sc", "2c", "1/3", "2/3", 0.25], ["O", "2b", 0, 0, 0.25], ["O", "4f", "1/3", "2/3", 0.0825]], "relaxed_in": "r²SCAN", "starting_structure": "a calculated one from the Materials Project"}, "values": {"band_gap_eV": 4.91, "gap_type": "direct", "valence_top_at": "K", "conduction_bottom_at": "K", "least_direct_gap_eV": 4.91, "band_gap_with_spin_orbit_eV": 4.91}, "measured": ["Measured on YScO3 (amorphous): band gap 6.0 eV (film).", "Measured on YScO3 (phase not stated): band gap 5.8 eV (film, co-sputtered on Ge)."], "ground_state": {"method": "r²SCAN", "program": "dft", "energy_above_hull_meV_per_atom": 37, "band_gap_eV": 3.73, "magnetic_order": "none"}, "notes_on_the_results": {"notes": ["Spin–orbit coupling doesn't change the gap in r²SCAN on this structure, and so is taken not to change HSE06's.", "The remaining notes are on the crystal's structure and ground state.", "Another structure of this formula, one from the Materials Project in space group Pnma, lies 21 meV per atom below the crystal."], "on_the_method": {"known_error": "In our tests on crystals other than halides to which it gave 4 to 6 eV, HSE06 missed 14 measured band gaps by 0.4 eV on average, nearly always too narrow, and 28 edges of absorption by as much, either way."}}, "run_times": {"this_property": ["HSE06 single point with band energies (10 atoms, 54 k-points, bands at 3 k-points): 10 s on 16 vCPUs (AMD EPYC).", "r²SCAN+SOC single point with band energies (10 atoms, 98 k-points, with a search for the band edges over many further k-points): 7 s on 16 vCPUs (AMD EPYC).", "Together these used 4.5 vCPU-minutes.", "Of these, the runs added for a study of the band edges with spin–orbit coupling (methods run: r²SCAN+SOC) used 1.9 vCPU-minutes.", "A calculation may also rest on runs that weren't added for it."]}}